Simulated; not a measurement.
{"formula": "Ni2HfGa", "space_group": "Fm-3m", "property": "relaxed structure and ground state", "method": {"name": "RPBE", "program": "dft", "in_general": "The crystal is relaxed with density functional theory in a plane-wave PAW code, using RPBE, a GGA functional, with spin. DFT starts from a learned potential's guess (PET-MAD or PET-OMat) where that lies near the starting structure, and from the starting structure too where the guess goes far. A few collinear magnetic orders are tried wherever a moment survives, and the relaxation keeps the starting symmetry unless such an order lowers it. All this is at 0 K, for perfectly ordered crystals, without zero-point energy, spin–orbit coupling, a Hubbard U or long-range dispersion forces."}, "values": {"volume_Å3_per_atom": 14.47, "density_g_per_cm3": 10.49, "formation_energy_eV_per_atom": -0.522, "band_gap_eV": 0.0, "magnetic_order": "none"}, "structure": {"cell": {"a": 6.141}, "sites": [["Ni", "8c", 0.25, 0.25, 0.25], ["Hf", "4a", 0, 0, 0], ["Ga", "4b", 0.5, 0.5, 0.5]], "relaxed_in": "RPBE", "starting_structure": "a measured one from the Crystallography Open Database", "before_relaxation": {"space_group": "Fm-3m", "cell": {"a": 6.045}, "sites": [["Ni", "8c", 0.25, 0.25, 0.25], ["Hf", "4a", 0, 0, 0], ["Ga", "4b", 0.5, 0.5, 0.5]]}}, "measured": ["Measured at an unlisted temperature: a = 6.045 Å (Materials Letters 1, 90, 1983; COD 1523077). The relaxed volume is 4.8% larger."], "notes_on_the_results": {"notes": ["Relaxed Ni₂HfGa: space group Fm-3m, 4 atoms in the primitive cell, 14.47 Å³ per atom, 10.49 g/cm³", "Neighbours: Ni has 4 Hf at 2.66 Å, 4 Ga at 2.66 Å and 6 Ni at 3.07 Å. Hf has 8 Ni at 2.66 Å and 6 Ga at 3.07 Å. Ga has 8 Ni at 2.66 Å and 6 Hf at 3.07 Å.", "Formation energy: −0.522 eV per atom, from ferromagnetic fcc Ni (space group Fm-3m), hcp Hf (space group P6_3/mmc) and α-Ga (space group Cmce).", "Magnetism: no moments. No lower state came from starting with parallel or opposed spins.", "Band gap (RPBE): none, so it is a metal. The density of states at the Fermi level, averaged over about 0.1 eV, is 0.74 per eV per atom."]}, "run_times": {"this_calculation": ["RPBE single point, 15 runs: from 4 s (4 atoms, 8×8×8 k-mesh, light settings) to 14 s (8 atoms, 256 k-points, spin-polarised, light settings) on 4 vCPUs, summing to 2.1 min.", "RPBE relaxation, 2 runs (4 atoms): 7 s (9×9×9 k-mesh, 5 steps) and 11 s (15×15×15 k-mesh, 4 steps) on 4 vCPUs (Intel Xeon).", "RPBE single point with band energies (4 atoms, 9×9×9 k-mesh, bands at 132 k-points): 11 s on 4 vCPUs (Intel Xeon).", "Together these used 10 vCPU-minutes."]}}